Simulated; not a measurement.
{"formula": "CuCr5Se8", "space_group": "F-43m", "property": "magnetic moments under pressure", "method": {"name": "r²SCAN, from cells of slightly less and more volume with the shape and atoms relaxed, at 0 K", "program": "dft", "known_error": "In our tests of r²SCAN on three strongly magnetic metals, the net moment's fall with pressure was within 12% of the measured one in two of them, but three times too small in YFe₂, and in 29 crystals whose d ln m/d ln V was 1 or more, another meta-GGA found no magnetic order in half, and typically differed by a factor of two in the rest."}, "notes": ["r²SCAN can give V, Cr or Mn moments that are too large, or that the real metal lacks, and may then make it far too soft. In one test, on ten metals in which a third or more of the atoms were of those elements and had at least 1 μB, three bulk moduli were 24 to 43% below the measured ones, and the rest within 18%.", "The remaining notes are on the crystal's structure and ground state.", "Without a U, r²SCAN can turn an insulating sulfide or selenide with moments into a metal, as r²SCAN did GaV₄S₈ in our tests, though most such metals had no gap in HSE06 either.", "r²SCAN can give a metal moments that are too large, or that the real one lacks, and can choose the wrong order.", "r²SCAN's large moments on Cr made several metals' volumes over 5% too large in our tests."], "caution": "The crystal's structure or ground state is in some doubt; see the notes after the results.", "values": {"log_moment_slope_with_log_volume": 0.46, "hydrostatic_bulk_modulus_GPa": 77.8}, "structure": {"cell": {"a": 10.489}, "sites": [["Cu", "4a", 0, 0, 0], ["Cr", "4c", 0.25, 0.25, 0.25], ["Cr", "16e", 0.6275, 0.6275, 0.6275], ["Se", "16e", 0.3842, 0.3842, 0.3842], ["Se", "16e", 0.8676, 0.8676, 0.8676]], "relaxed_in": "r²SCAN", "starting_structure": "a calculated one, made by putting other elements into a structure from the Materials Project or the Crystallography Open Database and relaxing it with the learned potential PET-OMat"}, "ground_state": {"method": "r²SCAN", "program": "dft", "energy_above_hull_meV_per_atom": 17, "magnetic_order": "ferromagnetic"}, "notes_on_the_results": {"notes": ["With 2% less and more volume (steps of 0.02 in ln V), and the shape and atoms relaxed, in the same magnetic order, the pressure changes by +1.63 and −1.48 GPa, which is a bulk modulus of 77.8 GPa.", "The integral of the spin density's size, which is 1.37 μB per atom, changes by −0.92% when squeezed and by +0.93% when stretched, so d ln m/d ln V is 0.46. The net moment doesn't change.", "The remaining notes are on the crystal's structure and ground state.", "The Cr ions lie on a symmetry axis and, by a rough count from the net moment, may have their d level partly filled, and no run started from a Jahn–Teller distortion that alternates from ion to ion. So r²SCAN could have missed a gap that needs such a distortion, or an order of the orbitals or charges."]}, "run_times": {"this_property": ["r²SCAN relaxation in a fixed cell, 3 runs (14 atoms, 7×7×7 k-mesh, spin-polarised): from 29 s (2 steps) to 35 s (3 steps) on 16 vCPUs (AMD EPYC), summing to 95 s."]}}